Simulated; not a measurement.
{"formula": "MnFe4SiB2", "space_group": "I4/mcm", "property": "shifts of the vibrations at Γ with pressure", "method": {"name": "harmonic modes at Γ, from force constants by displacements in r²SCAN, in cells with 2% less and more volume, with the shape and atoms relaxed, in the same magnetic order", "program": "The DFT code, with our own scripts for the modes and their slopes", "known_error": "In our only test on a metal, Sb, the slope was nearly twice the measured one, while in 14 insulators without moments, half of 62 measured slopes, all under 10 cm⁻¹ per GPa, were met within 0.4."}, "notes": ["A Grüneisen parameter is −d ln ν/d ln V, and a slope is that times the frequency over the bulk modulus, both at zero pressure and 0 K.", "In our tests, two codes' Grüneisen parameters differed by up to 0.15 for lines above 170 cm⁻¹, and mostly by up to 0.4 for those from 90 to 150, and none under 90 was compared. For a line near 90 cm⁻¹ that pressure softens fast, they were −5.9 and −4.4.", "In our tests on 20 non-magnetic metals in r²SCAN, 1.5 times the k-points along each axis changed the highest line's Grüneisen parameter by 3% or less in 18, and by 10 and 14% in the other two.", "The k-points can move a metal's low modes far: in our tests a denser mesh raised one by half in one metal, and made a large imaginary one real in another.", "The remaining notes are on the crystal's structure and ground state.", "r²SCAN puts the magnetic metals Cr, Fe and Co too low in energy beside many of their compounds, so one that has been made can seem unstable, most of all where that element is among its competing phases.", "r²SCAN can give a metal moments that are too large, or that the real one lacks, and can choose the wrong order."], "caution": "Some of these results are doubtful; see the notes after them.", "values": {"highest_mode_slope_cm-1_per_GPa": 4.2, "highest_mode_gruneisen_parameter": 1.44, "least_gruneisen_parameter_of_modes_from_50_cm-1": 0.75, "modes": [{"frequency_cm-1": 154, "symmetry": "Eu", "allowed_in": "infrared", "gruneisen_parameter": 2.4, "slope_cm-1_per_GPa": 1.8, "kinetic_energy_and_motion": "Fe 77%, Mn 18%"}, {"frequency_cm-1": 163, "symmetry": "Eg", "allowed_in": "Raman", "gruneisen_parameter": 2.1, "slope_cm-1_per_GPa": 1.6, "kinetic_energy_and_motion": "Fe 93%"}, {"frequency_cm-1": 195, "symmetry": "A2u", "allowed_in": "infrared", "gruneisen_parameter": 1.88, "slope_cm-1_per_GPa": 1.8, "kinetic_energy_and_motion": "Fe 94%"}, {"frequency_cm-1": 196, "symmetry": "B1u", "allowed_in": "neither Raman nor infrared", "gruneisen_parameter": 1.77, "slope_cm-1_per_GPa": 1.7, "kinetic_energy_and_motion": "Fe 96%"}, {"frequency_cm-1": 201, "symmetry": "A1u", "allowed_in": "neither Raman nor infrared", "gruneisen_parameter": 1.57, "slope_cm-1_per_GPa": 1.5, "kinetic_energy_and_motion": "Mn 58%, Fe 42%"}, {"frequency_cm-1": 207, "symmetry": "Eg", "allowed_in": "Raman", "gruneisen_parameter": 1.66, "slope_cm-1_per_GPa": 1.7, "kinetic_energy_and_motion": "Fe 86%"}, {"frequency_cm-1": 207, "symmetry": "A1g", "allowed_in": "Raman", "gruneisen_parameter": 1.84, "slope_cm-1_per_GPa": 1.9, "kinetic_energy_and_motion": "Fe 99%"}, {"frequency_cm-1": 208, "symmetry": "B1u", "allowed_in": "neither Raman nor infrared", "gruneisen_parameter": 1.97, "slope_cm-1_per_GPa": 2.0, "kinetic_energy_and_motion": "Fe 96%"}, {"frequency_cm-1": 220, "symmetry": "A2g", "allowed_in": "neither Raman nor infrared", "gruneisen_parameter": 0.75, "slope_cm-1_per_GPa": 0.8, "kinetic_energy_and_motion": "Fe 76%, Si 23%"}, {"frequency_cm-1": 222, "symmetry": "B2g", "allowed_in": "Raman", "gruneisen_parameter": 1.9, "slope_cm-1_per_GPa": 2.0, "kinetic_energy_and_motion": "Fe 100%"}, {"frequency_cm-1": 235, "symmetry": "Eu", "allowed_in": "infrared", "gruneisen_parameter": 1.35, "slope_cm-1_per_GPa": 1.5, "kinetic_energy_and_motion": "Fe 87%"}, {"frequency_cm-1": 253, "symmetry": "Eg", "allowed_in": "Raman", "gruneisen_parameter": 1.35, "slope_cm-1_per_GPa": 1.6, "kinetic_energy_and_motion": "Fe 99%"}, {"frequency_cm-1": 258, "symmetry": "B2u", "allowed_in": "neither Raman nor infrared", "gruneisen_parameter": 0.97, "slope_cm-1_per_GPa": 1.2, "kinetic_energy_and_motion": "Fe 100%"}, {"frequency_cm-1": 258, "symmetry": "B1g", "allowed_in": "Raman", "gruneisen_parameter": 1.34, "slope_cm-1_per_GPa": 1.7, "kinetic_energy_and_motion": "Fe 99%"}, {"frequency_cm-1": 280, "symmetry": "A1g", "allowed_in": "Raman", "gruneisen_parameter": 1.78, "slope_cm-1_per_GPa": 2.4, "kinetic_energy_and_motion": "Fe 97%"}, {"frequency_cm-1": 285, "symmetry": "B2g", "allowed_in": "Raman", "gruneisen_parameter": 1.75, "slope_cm-1_per_GPa": 2.4, "kinetic_energy_and_motion": "Fe 98%"}, {"frequency_cm-1": 285, "symmetry": "Eu", "allowed_in": "infrared", "gruneisen_parameter": 1.17, "slope_cm-1_per_GPa": 1.6, "kinetic_energy_and_motion": "Mn 72%, Fe 19%"}, {"frequency_cm-1": 291, "symmetry": "A2u", "allowed_in": "infrared", "gruneisen_parameter": 1.03, "slope_cm-1_per_GPa": 1.4, "kinetic_energy_and_motion": "Mn 72%, Fe 21%"}, {"frequency_cm-1": 300, "symmetry": "Eu", "allowed_in": "infrared", "gruneisen_parameter": 1.41, "slope_cm-1_per_GPa": 2.0, "kinetic_energy_and_motion": "Mn 66%, Fe 17%"}, {"frequency_cm-1": 328, "symmetry": "A1u", "allowed_in": "neither Raman nor infrared", "gruneisen_parameter": 1.49, "slope_cm-1_per_GPa": 2.4, "kinetic_energy_and_motion": "Fe 58%, Mn 42%"}, {"frequency_cm-1": 395, "symmetry": "A2u", "allowed_in": "infrared", "gruneisen_parameter": 1.6, "slope_cm-1_per_GPa": 3.1, "kinetic_energy_and_motion": "Si 86%"}, {"frequency_cm-1": 405, "symmetry": "A2g", "allowed_in": "neither Raman nor infrared", "gruneisen_parameter": 1.52, "slope_cm-1_per_GPa": 3.0, "kinetic_energy_and_motion": "Si 76%, Fe 23%"}, {"frequency_cm-1": 413, "symmetry": "Eg", "allowed_in": "Raman", "gruneisen_parameter": 1.59, "slope_cm-1_per_GPa": 3.2, "kinetic_energy_and_motion": "Si 78%, Fe 20%"}, {"frequency_cm-1": 432, "symmetry": "Eu", "allowed_in": "infrared", "gruneisen_parameter": 1.43, "slope_cm-1_per_GPa": 3.0, "kinetic_energy_and_motion": "Si 73%, Fe 26%"}, {"frequency_cm-1": 471, "symmetry": "Eu", "allowed_in": "infrared", "gruneisen_parameter": 1.65, "slope_cm-1_per_GPa": 3.8, "kinetic_energy_and_motion": "B 89%; shifts B₂ groups"}, {"frequency_cm-1": 486, "symmetry": "A2u", "allowed_in": "infrared", "gruneisen_parameter": 1.52, "slope_cm-1_per_GPa": 3.6, "kinetic_energy_and_motion": "B 87%; shifts B₂ groups"}, {"frequency_cm-1": 501, "symmetry": "Eg", "allowed_in": "Raman", "gruneisen_parameter": 1.34, "slope_cm-1_per_GPa": 3.2, "kinetic_energy_and_motion": "B 98%; turns B₂ groups"}, {"frequency_cm-1": 519, "symmetry": "B1u", "allowed_in": "neither Raman nor infrared", "gruneisen_parameter": 1.31, "slope_cm-1_per_GPa": 3.3, "kinetic_energy_and_motion": "B 91%; shifts B₂ groups"}, {"frequency_cm-1": 558, "symmetry": "B1g", "allowed_in": "Raman", "gruneisen_parameter": 1.73, "slope_cm-1_per_GPa": 4.7, "kinetic_energy_and_motion": "B 99%; turns B₂ groups"}, {"frequency_cm-1": 564, "symmetry": "A2g", "allowed_in": "neither Raman nor infrared", "gruneisen_parameter": 1.61, "slope_cm-1_per_GPa": 4.4, "kinetic_energy_and_motion": "B 100%; turns B₂ groups"}, {"frequency_cm-1": 574, "symmetry": "Eu", "allowed_in": "infrared", "gruneisen_parameter": 1.62, "slope_cm-1_per_GPa": 4.5, "kinetic_energy_and_motion": "B 90%; shifts B₂ groups"}, {"frequency_cm-1": 594, "symmetry": "A1g", "allowed_in": "Raman", "gruneisen_parameter": 1.36, "slope_cm-1_per_GPa": 3.9, "kinetic_energy_and_motion": "B 96%; stretches B–B"}, {"frequency_cm-1": 596, "symmetry": "B2g", "allowed_in": "Raman", "gruneisen_parameter": 1.44, "slope_cm-1_per_GPa": 4.2, "kinetic_energy_and_motion": "B 98%; stretches B–B"}], "bulk_modulus_GPa": 206, "percent_change_of_axes_for_1_percent_of_volume": {"a": 0.34, "c": 0.33}}, "structure": {"cell": {"a": 5.557, "c": 10.23}, "sites": [["Mn", "4c", 0, 0, 0], ["Fe", "16l", 0.167, 0.667, 0.1393], ["Si", "4a", 0, 0, 0.25], ["B", "8h", 0.3805, 0.8805, 0]], "relaxed_in": "r²SCAN", "starting_structure": "a calculated one from the Materials Project"}, "ground_state": {"method": "r²SCAN", "program": "dft", "energy_above_hull_meV_per_atom": 31, "magnetic_order": "ferromagnetic"}, "notes_on_the_results": {"notes": ["If it's really a metal, free electrons largely hide the infrared lines.", "A separate calculation of its harmonic spectrum, by frozen waves, found no imaginary mode at its own wavevectors."]}, "run_times": {"this_property": ["r²SCAN relaxation in a fixed cell, 5 runs (16 atoms, 600 k-points, spin-polarised): from 22 s (2 steps) to 34 s (4 steps) on 16 vCPUs (AMD EPYC), summing to 2.4 min.", "r²SCAN finite-difference Γ-point phonons with their ground state, 3 runs (16 atoms, 600 k-points, spin-polarised): 13 to 18 min each on 16 vCPUs (Intel Xeon), summing to 49 min.", "Together these used 14 vCPU-hours."]}}